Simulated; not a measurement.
{"formula": "K2Zr2O5", "space_group": "Pnna", "property": "elastic stiffness", "method": {"name": "r²SCAN, from the stresses under strains of about 1% with the atoms relaxed, at 0 K", "program": "dft", "known_error": "In our tests of r²SCAN on semiconductors and insulators without moments, the bulk modulus was typically 6% from the measured one (167 crystals), and the shear modulus 4%, mostly too high (57)."}, "notes": ["The constants are the independent ones, in Voigt's notation, with x along a and y in the plane of a and b.", "The first three moduli are a polycrystal's, as Hill's means of Reuss's and Voigt's bounds, and they give the sound speeds and the Debye temperature. The hydrostatic bulk modulus is a single crystal's, in the limit of zero pressure. The minimum conductivity is Cahill's estimate of what vibrations alone would carry in the same solid fully disordered, at high temperature, and isn't the crystal's.", "An elastically stable crystal can still have unstable vibrations.", "The remaining notes are on the crystal's structure and ground state.", "The gap in r²SCAN is typically 20 to 30% too narrow, by our tests."], "structure": {"cell": {"a": 5.854, "b": 10.799, "c": 8.725}, "sites": [["K", "8e", 0.0653, 0.1668, 0.0756], ["Zr", "8e", 0.0315, 0.0764, 0.6603], ["O", "4c", 0.25, 0, 0.2434], ["O", "4c", 0.25, 0, 0.8249], ["O", "4d", 0.4909, 0.25, 0.25], ["O", "8e", 0.1268, 0.6065, 0.949]], "relaxed_in": "r²SCAN", "starting_structure": "a measured one from the Crystallography Open Database"}, "values": {"bulk_modulus_GPa": 89.2, "shear_modulus_GPa": 42.7, "young_modulus_GPa": 110, "poisson_ratio": 0.29, "elastically_stable": true, "elastic_constants_GPa": {"C11": 181, "C12": 83.6, "C13": 42.8, "C22": 173, "C23": 64.1, "C33": 108, "C44": 56.8, "C55": 35.3, "C66": 37.5}, "density_g_per_cm3": 4.1, "hydrostatic_bulk_modulus_GPa": 84.8, "bulk_modulus_bounds_GPa": [84.8, 93.6], "shear_modulus_bounds_GPa": [41.4, 44.0], "universal_anisotropy_index": 0.41, "bulk_over_shear_modulus": 2.09, "young_moduli_along_x_y_z_GPa": [138, 114, 83.5], "linear_compressibilities_along_x_y_z_per_TPa": [3.09, 1.69, 7.01], "longitudinal_sound_speed_km_per_s": 5.97, "transverse_sound_speed_km_per_s": 3.23, "mean_sound_speed_km_per_s": 3.6, "debye_temperature_K": 432, "minimum_lattice_thermal_conductivity_W_per_m_K": 1.1}, "measured": ["Measured: density 4.08 g/cm³ (β, single crystal, X-ray density)."], "ground_state": {"method": "r²SCAN", "program": "dft", "energy_above_hull_meV_per_atom": 13, "magnetic_order": "none"}, "run_times": {"this_property": ["r²SCAN relaxation in a fixed cell for the elastic constants, 4 runs (36 atoms, 54 k-points): from 4 s (3 steps) to 5 s (5 steps) on one H100 GPU, summing to 16 s.", "r²SCAN relaxation in a fixed cell for the elastic constants (36 atoms, 54 k-points, 5 steps): 2.1 min on 4 vCPUs (Intel Xeon Platinum 8488C).", "r²SCAN relaxation in a fixed cell for the elastic constants, 2 runs (36 atoms, 54 k-points, 5 steps): 41 to 44 s each on 16 vCPUs (AMD EPYC).", "Together these used 31 vCPU-minutes and 16 s of an H100."]}}